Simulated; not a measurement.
{"formula": "ZrCoRuGa", "space_group": "F-43m", "property": "magnetic ground state among collinear orders", "method": {"name": "r²SCAN", "program": "dft", "known_error": "On metals of V to Ni other than oxides and halides in our tests, it told rightly whether a magnet has a net moment or is an antiferromagnet in 82 of 96, made strong magnets' net moments 14% too large on average, and gave moments to 13 of 22 that have no magnetic order. Its competing phases and elements may have used any of our builds. Put on one zero, their energies agreed within 0.13 meV per atom in nine of ten, but about one magnetic run in fifty ended in another state."}, "notes": ["The moments are spins alone, and a site's is that within a sphere whose radius is about 0.4 of its atom's shortest bond.", "r²SCAN puts the magnetic metals Cr, Fe and Co too low in energy beside many of their compounds, so one that has been made can seem unstable, most of all where that element is among its competing phases.", "Plain r²SCAN's moments in the antiferromagnetic metals that we tested were about right where the measured ones are large, but 1 to 2 μB too high where those are about 2 μB or less. Plain r²SCAN also gives moments, small or large, to many metals that have no magnetic order."], "caution": "Some of these results are doubtful; see the notes after them.", "structure": {"cell": {"a": 6.153}, "sites": [["Zr", "4a", 0, 0, 0], ["Co", "4c", 0.25, 0.25, 0.25], ["Ru", "4d", 0.75, 0.75, 0.75], ["Ga", "4b", 0.5, 0.5, 0.5]], "relaxed_in": "r²SCAN", "starting_structure": "a calculated one from the Open Quantum Materials Database"}, "values": {"magnetic_order": "antiferromagnetic", "kind_of_order_is_decided_in_this_method": true, "net_moment_μB_per_formula_unit": 0.0, "site_moments_μB": {"Co": [0.65, -0.65]}, "list_of_orders": [{"order": "the ground state's order (spins opposed in half of the Co–Co pairs at 4.34 Å)", "energy_meV_per_magnetic_atom": -4.8}, {"order": "weak moments (0.1 μB on Co)", "energy_meV_per_magnetic_atom": 0}, {"order": "no moments", "energy_meV_per_magnetic_atom": 0.1}, {"order": "spins opposed in 2/3 of the Co–Co pairs at 4.34 Å (0.3 μB on Co)", "energy_meV_per_magnetic_atom": 0.1}]}, "ground_state": {"method": "r²SCAN", "program": "dft", "energy_above_hull_meV_per_atom": 34}, "notes_on_the_results": {"notes": ["By their coarse meshes of k-points, the list's energies can be several meV off.", "Spins are opposed in half of the Co–Co pairs at 4.35 Å and in all at 6.15 Å. The spins form alternating (111) layers, 3.6 Å apart. Only some starts reach its moments, and DFT often gives such a metal moments that the real one lacks, so this one's may not be real.", "This is the lowest state found from five collinear starts. The list's distances and energies, per Co, are from rougher runs with fewer k-points, on the structure relaxed from parallel spins. With the two compared states relaxed and with the full k-points, this state lies 4.7 meV per Co below the state without moments."]}}